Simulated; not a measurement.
{"formula": "Bi(HSeO3)(SeO3)", "space_group": "Cc", "property": "doping limits", "method": {"name": "r²SCAN+rVV10 supercells of the charged native defects, at one k-point, corrected for their size, and set against HSE06's band edges", "program": "VASP 6.6.1, with our DFT code for the band edges and the permittivity, and pydefect 0.10.1 for the correction", "known_error": "Where two crystals' limits differed by 0.75 eV or more, the one with the lower value had reached the higher measured carrier density in 26 of 26 p-type pairs, mostly against three oxides, and 36 of 47 n-type ones, and in wide gaps the limits can be too hopeful by 0.7 eV or more."}, "notes": ["A limit is the Fermi level at which the first of these native defects costs nothing, and says nothing of whether a dopant dissolves or is shallow.", "The remaining notes are on the crystal's structure and ground state.", "Without spin–orbit coupling, a wide gap in r²SCAN+rVV10 of an oxide of Bi is typically within about 10% of the measured edge of absorption.", "With spin–orbit coupling a gap in r²SCAN+rVV10 is usually too narrow, so it needn't be nearer the real one than the gap without."], "caution": "Some of these results are doubtful; see the notes after them.", "structure": {"cell": {"a": 5.585, "b": 6.73, "c": 15.044, "beta": 90.17}, "sites": [["Bi", "4a", 0, 0.2058, 0], ["H", "4a", -0.0855, -0.1336, 0.7089], ["Se", "4a", 0.4789, 0.1176, 0.1334], ["Se", "4a", 0.4879, 0.2472, 0.8471], ["O", "4a", 0.2166, 0.153, 0.4047], ["O", "4a", 0.2423, 0.2562, 0.6289], ["O", "4a", 0.2517, 0.3504, 0.9012], ["O", "4a", 0.2737, 0.2976, 0.1124], ["O", "4a", 0.4689, 0.0258, 0.0249], ["O", "4a", 0.5017, 0.4244, 0.7607]], "relaxed_in": "r²SCAN+rVV10", "starting_structure": "a calculated one from the Materials Project"}, "values": {"host_band_gap_eV": 5.0, "p_type_limit_above_valence_band_eV": null, "n_type_limit_below_conduction_band_eV": 2.23, "growth_for_these_limits": "the best for each doping", "are_only_lower_bounds": true}, "ground_state": {"method": "r²SCAN+rVV10", "program": "our DFT code", "energy_above_hull_meV_per_atom": 7, "magnetic_order": "none"}, "notes_on_the_results": {"notes": ["The limits are from vacancies of Bi, H, Se and O; the vacancies of whole HSeO₃ and SeO₃ ions; interstitial Bi, H, Se and O; the antisites O on H, O on Bi, O on Se, H on O, Bi on O, Bi on Se, Se on O, Se on H, Se on Bi, H on Bi and H on Se. Of the sites of O, only three were calculated. Net charges are in brackets, with any spin. With its electrons paired, each is taken at its usual charges, or, if it has none, at growing charges of both signs, up to one that is too great for it, and beyond 4 only as far as its ions' full charges lead. Unpaired electrons are tried where one of those states has a level for them. A listed state needn't be the defect's stable one anywhere in the gap, and at a high charge may include carriers that the host traps beside it. No molecular ion was calculated as an interstitial. The supercell has 120 atoms, and its images lie 10.5 Å apart. There, at one mean-value k-point, away from Γ, VASP relaxed 172 defect structures with PBEsol, and then, with r²SCAN+rVV10, each defect's best at each charge that it held. A relaxation stops, often at its first step in the second functional, once it is predicted to gain under 4 meV more in the first or 8 meV in the second, and that gain is counted. One that runs out of steps may have up to 50 meV left. The size correction (after Kumagai and Oba) uses a static permittivity of 7 to 26 by axis.", "Aligned by the mean electrostatic potential, HSE06's valence-band top lies 0.57 eV below r²SCAN+rVV10's, and its conduction-band bottom 0.42 eV above r²SCAN+rVV10's, whose gap is 4.01 eV with the supercell's settings. These values leave out spin–orbit coupling, which narrows the ground state's gap by 0.36 eV. The chemical potentials are bounded by the crystal's competing phases, calculated in our DFT code with r²SCAN+rVV10 at 0 K, and by H₂ and O₂ at 1000 K and 1 bar, with free energies from CODATA and the NIST-JANAF tables. Any lower form of its own formula is ignored. These energies put the crystal 7 meV per atom above its competing phases of other formulas, which is within the functional's error, so it is taken as level with them, which narrows the chemical potentials' range or fixes them.", "p-type limit: not settled, since a calculation gave no energy for interstitial Se (6+) and the whole cell rearranged around Se on O (6+), which might pin first. The structures that did settle put it at 1.53 eV or more, counted from the valence-band top into the gap. With the Fermi level at that value, the O vacancy (2+) costs nothing. This is with chemical potentials, counted from the elements at 0 K, of −2.79 eV for Bi, −1.11 eV for H, 0.00 eV for Se and −1.10 eV for O, in equilibrium with O₂ gas at 1000 K and 1 bar, elemental Se, solid Bi₂(SeO₃)₃ from the Materials Project and solid H₂SeO₃ from the Materials Project.", "In that growth, with the Fermi level at the valence-band top, the formation energies, in the order in which the donors would pin it, are −3.05 eV for the O vacancy (2+), −4.44 eV for Se on H (3+), −6.95 eV for Bi on O (5+), −1.34 eV for interstitial H (+), −5.16 eV for interstitial Se (4+), −2.50 eV for Se on H (2+, spin 1/2), −1.20 eV for Se on Bi (+), −3.55 eV for Se on O (3+, spin 1/2), −4.74 eV for Se on O (4+), −4.72 eV for Bi on O (4+, spin 1/2), −5.49 eV for Se on O (5+, spin 1/2), −3.29 eV for interstitial Bi (3+), −2.16 eV for the SeO₃ vacancy (2+), −2.08 eV for Se on O (2+), −2.82 eV for Bi on O (3+), −0.89 eV for the O vacancy (+, spin 1/2), −0.26 eV for the HSeO₃ vacancy (+), −0.31 eV for interstitial Bi (2+, spin 1/2), −0.04 eV for Se on O (+, spin 1/2), −0.04 eV for Bi on O (2+, spin 1/2), 0.15 eV for H on O (+), 0.77 eV for O on H (3+), 0.73 eV for O on H (2+, spin 1/2), 1.24 eV for the SeO₃ vacancy (+, spin 1/2), 1.94 eV for O on H (+), 2.57 eV for Bi on Se (+), 2.79 eV for Bi on O (+) and 5.35 eV for O on Bi (+). Where a defect costs more at a greater charge, by these energies it never takes that charge with the Fermi level in the gap. For interstitial Bi (5+), interstitial Se (3+), O on Bi (3+) and Se on H (5+) there is only a rough estimate from PBEsol, by which each would pin the Fermi level later. Around the O vacancy (2+), its nearest H (at first 1.00 Å away) moves about 0.7 Å outwards.", "n-type limit: 2.23 eV, counted from the conduction-band bottom into the gap. With the Fermi level there, the H vacancy (−) costs nothing. This is with chemical potentials, counted from the elements at 0 K, of −2.55 eV for Bi, −1.02 eV for H, 0.00 eV for Se and −1.15 eV for O, in equilibrium with elemental Se, solid Bi₂(SeO₃)₃ from the Materials Project, solid H₂SeO₃ from the Materials Project and solid Bi(HSeO₃)(SeO₃)·2H₂O (structure by analogy). The limit depends on how stable solid Bi(HSeO₃)(SeO₃)·2H₂O really is, for which only a predicted structure was used.", "In that growth, with the Fermi level at the conduction-band bottom, the formation energies, in the order in which the acceptors would pin it, are −2.23 eV for the H vacancy (−), −5.56 eV for the Bi vacancy (3−), −3.69 eV for H on Bi (2−), −3.51 eV for interstitial O (2−), −5.04 eV for H on Se (3−), −5.49 eV for the Se vacancy (4−), −4.77 eV for Se on O (4−), −4.06 eV for O on Se (4−), −1.99 eV for the Bi vacancy (2−, spin 1/2), −2.96 eV for Se on O (3−, spin 1/2), −2.86 eV for the Se vacancy (3−, spin 1/2), −2.37 eV for O on Bi (3−), −2.10 eV for O on Se (3−, spin 1/2), −1.35 eV for H on Se (2−, spin 1/2), −1.28 eV for Se on O (2−), −0.62 eV for Bi on Se (−), −0.37 eV for interstitial O (−, spin 1/2), −0.69 eV for O on Bi (2−, spin 1/2), −0.55 eV for O on H (2−, spin 1/2), −0.12 eV for interstitial H (−), 0.32 eV for O on Se (2−), 0.88 eV for Bi on O (3−), 0.37 eV for O on H (−), 0.56 eV for Se on O (−, spin 1/2), 0.61 eV for H on Bi (−, spin 1/2), 2.20 eV for Bi on O (2−, spin 1/2), 2.60 eV for O on Bi (−), 2.80 eV for O on Se (−, spin 1/2) and 4.05 eV for Bi on O (−). For a lower form of O on Se (4−), O on Se (6−), a lower form of Bi on O (3−), Bi on O (4−) and Se on O (5−) there is only a rough estimate from PBEsol, by which each would pin the Fermi level later. Around the H vacancy (−), its nearest O (at first 1.00 Å away) moves about 0.5 Å outwards.", "HSE06 often falls short in a gap this wide. DD-RSH-CAM, a hybrid whose exact exchange follows the crystal's screening in r²SCAN, puts the band edges 6.4 eV apart, by our DFT code and without spin–orbit coupling. In oxides that is often 0.5 eV or more too wide. With its edges in place of HSE06's, the same defects would give an n-type limit of 2.71 eV. In our tests on four oxides and nitrides, published n-type limits lay within about 0.2 eV of DD-RSH-CAM's, and three p-type ones between the two hybrids'.", "O on Se (2+), O on Se (+), Se on Bi (3+) and Se on Bi (2+) are left out, since each doesn't hold that charge here, and takes electrons from the valence band or from distant atoms. O on H (3−) and O on Bi (5−) are left out, since each doesn't hold that charge here, and gives electrons to the conduction band or to distant atoms. O on Bi (4−) is left out, since it gave no energy, so a limit may in truth lie deeper in the gap. Whether a defect holds a charge was tested only in PBEsol or r²SCAN, so a state that is left out might be held with the Fermi level between r²SCAN's band edge and HSE06's. One of the runs for each of O on Se (2+), Bi on O (5+), Bi on O (2+, spin 1/2), Bi on O (4+, spin 1/2), Se on O (6+), O on Bi (5−), O on Bi (2−, spin 1/2) and Bi on O (2−, spin 1/2) gave no usable energy, so a cheaper form may have been missed. A hole or an electron in a wide orbital that is made of a band's own states is taken to move with that band's edge from r²SCAN to HSE06. The formation energies above include that change, which is 0.57 eV for H on Bi (−, spin 1/2)."]}, "run_times": {"this_property": ["Our DFT code, r²SCAN single point (20 atoms, 32 k-points): 10 s on 4 vCPUs (AMD EPYC).", "Our DFT code, r²SCAN single point (20 atoms, 144 k-points): 14 s on 16 vCPUs (AMD EPYC).", "Our DFT code, r²SCAN single point with band energies, 2 runs (20 atoms): 16 s (98 k-points, bands at 4 k-points) and 17 s (32 k-points, bands at 78 k-points) on 16 vCPUs (AMD EPYC).", "Our DFT code, r²SCAN single point with band energies, 2 runs (20 atoms, 32 k-points): 10 s (bands at 15 k-points) and 13 s (bands at 20 k-points) on 4 vCPUs (AMD EPYC).", "Our DFT code, HSE06 single point with band energies (20 atoms, 30 k-points, bands at 1 k-point): 10 min on 16 vCPUs (AMD EPYC).", "Our DFT code, r²SCAN DFPT Γ-point phonons, permittivity and Born charges with their ground state (20 atoms, 32 k-points, further k-points of its own for the field's response): 74 s on 16 vCPUs (AMD EPYC).", "pydefect, finite-size charge corrections, 215 runs: 2 to 5 s each on 4 vCPUs, summing to 10 min.", "Our DFT code, r²SCAN DFPT permittivity and Born charges with their ground state (20 atoms, 32 k-points, further k-points of its own for the field's response): 27 s on 16 vCPUs (AMD EPYC).", "Our DFT code, RPA@r²SCAN dielectric matrix at one q-point with its ground state (20 atoms, 4 k-points, 1,179 empty bands, 150 eV screening cutoff): 40 s on 16 vCPUs (AMD EPYC).", "Our DFT code, DD-RSH-CAM single point (20 atoms, 30 k-points): 11 min on 16 vCPUs (AMD EPYC).", "Our DFT code, DD-RSH-CAM's screened stand-in single point with band energies (20 atoms, 30 k-points, bands at 1 k-point): 12 min on 16 vCPUs (AMD EPYC).", "Its runs, timed or not, include those on the perfect crystal, and any on an element, but not those behind its hull of competing phases."]}}